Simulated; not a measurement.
{"formula": "RbSb", "space_group": "P2_1/c", "property": "refractive index and optical absorption", "method": {"name": "r²SCAN+rVV10 by independent particles, moved to HSE06's gap, without excitons, local fields, phonons or spin–orbit coupling", "program": "dft", "known_error": "In our tests on 54 crystals with direct gaps over 1.2 eV, it missed the refractive index measured below the gap by 3% on average, while Abbe numbers were about a quarter too high, and absorption near the edge was often only half the measured."}, "notes": ["If p, d or f levels of Sb form a band edge, spin–orbit coupling mixes them, which can brighten a weak or forbidden transition, though not one that parity forbids, and can shrink the spread between polarisations.", "The onsets share the error of HSE06's gap. In our tests on 150 semiconductors to which it gave 1 to 4 eV, HSE06 missed the measured gap by 0.3 eV on average, and was up to about 1 eV too narrow in ionic ones.", "Coordinates of k are in the reciprocal axes of the conventional cell.", "The remaining notes are on the crystal's structure and ground state.", "Without spin–orbit coupling, a narrow gap in r²SCAN+rVV10 of a compound of Sb, Te, Hg or Tl can be too wide as well as too narrow."], "caution": "Some of these results are doubtful; see the notes after them.", "values": {"refractive_index_at_long_wavelengths": 2.74, "electronic_permittivity": 7.52, "refractive_index_at_589_nm": 3.31, "refractive_index_at_589_nm_by_polarisation": {"at 10° from a": 2.99, "at 14° from c": 3.1, "along b": 3.78}, "birefringence_at_long_wavelengths": 0.532, "birefringence_at_589_nm": 0.79, "abbe_number": null, "onset_of_direct_absorption_at_1_per_μm_eV": 1.28, "onset_above_band_gap_eV": 0.08, "onset_of_direct_absorption_at_10_per_μm_eV": 2.08, "direct_absorption_at_589_nm_per_μm": 11, "efficiency_of_an_ideal_solar_cell_0.5_μm_thick_by_direct_absorption_percent": 30.7}, "structure": {"cell": {"a": 7.355, "b": 7.141, "c": 13.813, "beta": 114.13}, "sites": [["Rb", "4e", 0.2153, 0.0953, 0.3337], ["Rb", "4e", 0.2416, 0.6713, 0.5298], ["Sb", "4e", 0.3279, 0.172, 0.6282], ["Sb", "4e", 0.3279, 0.5948, 0.2843]], "relaxed_in": "r²SCAN+rVV10", "starting_structure": "a measured one from the Crystallography Open Database"}, "ground_state": {"method": "r²SCAN+rVV10", "program": "dft", "energy_above_hull_meV_per_atom": 0, "magnetic_order": "none"}, "notes_on_the_results": {"notes": ["Every transition is moved up by 0.30 eV, which makes the least direct gap 1.23 eV, as in HSE06. The band gap in HSE06 is 1.20 eV, and without phonons nothing is absorbed between the two.", "The transition across r²SCAN+rVV10's least direct gap, at a point near k = (0.21, 0, 0.06), is weak: its Kane energy 2|p|²/m is 0.20 eV, as a mean over polarisations. The first transition at that point whose mean Kane energy is 1 eV or more lies 1.60 eV higher.", "Some polarisation reaches 1 per μm at 1.24 eV, and at 1.49 eV all of them do, a spread of 0.24 eV. The first polarisation lies nearly perpendicular to the bc plane and the last nearly perpendicular to the ab plane, 76° apart.", "Up to 8 eV, the mean ε₂, smoothed, has peaks of 9.1 at 2.6 eV and 9.7 at 4.2 eV.", "Light of 589 nm lies above the direct gap, so the index there is the real part of a complex one, which we haven't tested and which can change fast with the wavelength. The mean index rises by 0.0681 from 656 to 486 nm, for an Abbe number of 34.0, which doesn't count, since the crystal absorbs at or near those wavelengths.", "Sunlight (AM1.5G) offers 40.1 mA/cm² above the band gap of 1.20 eV, of which a film 500 nm thick on a mirror, with no reflection at its front, absorbs 37.0. With only the radiative loss of a perfect absorber with that gap, a film's efficiency would be 30.7%.", "Spin–orbit coupling, which is left out, narrows the least direct gap by 0.06 eV, and may move the onsets by as much."]}, "run_times": {"this_property": ["HSE06 single point with band energies (16 atoms, 24 k-points, bands at 5 k-points): 54 s on 32 vCPUs (AMD EPYC).", "r²SCAN+rVV10 single point with independent-particle optics, 2 runs (16 atoms, 60 k-points): 25 s (1 k-point for the optics, 29 empty bands) and 8.7 min (110 empty bands) on 16 vCPUs (AMD EPYC).", "Together these used 2.9 vCPU-hours."]}}